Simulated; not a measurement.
{"formula": "MnPdRhSe4", "space_group": "Cm", "property": "plasma frequency and Fermi velocity", "method": {"name": "r²SCAN", "program": "The DFT code and BoltzTraP2 26.3.1", "known_error": "In our tests on 28 metals, its plasma frequencies missed the measured ones by 13% in the median and were mostly too high, most of all in the magnets Fe and FeSn, at 1.7 and 2.6 times the measured."}, "notes": ["BoltzTraP2 interpolated the bands from 522 irreducible k-points. The sums over the Fermi surface are at 300 K, without spin–orbit coupling. The plasma frequency is Drude's, unscreened. All electrons are taken to have one mean free path λ, which isn't calculated. Correlations that make electrons heavier are left out.", "These are the figures of the magnetic order that is given, and can change much with that order.", "The remaining notes are on the crystal's structure and ground state.", "A non-collinear magnetic order, of which none was calculated, may be lower.", "Without a U, r²SCAN can turn an insulating sulfide or selenide with moments into a metal, as r²SCAN did GaV₄S₈ in our tests, though most such metals had no gap in HSE06 either.", "r²SCAN can give a metal moments that are too large, or that the real one lacks, and can choose the wrong order."], "values": {"plasma_frequency_eV": 2.16, "rms_fermi_velocity_1e5_m_per_s": 3.36, "resistivity_times_mean_free_path_1e-16_ohm_m2": 38.5, "lowest_plasma_frequency_eV": 1.61, "highest_plasma_frequency_eV": 2.46, "resistivity_times_mean_free_path_along_best_axis_1e-16_ohm_m2": 30.5, "resistivity_times_mean_free_path_along_worst_axis_1e-16_ohm_m2": 59.0}, "structure": {"cell": {"a": 13.092, "b": 3.756, "c": 6.523, "beta": 119.51}, "sites": [["Mn", "2a", 0, 0, 0], ["Pd", "2a", 0.2541, 0, 0.2731], ["Rh", "2a", 0.7443, 0, 0.7373], ["Se", "2a", 0.13, 0, 0.4772], ["Se", "2a", 0.3634, 0, 0.0305], ["Se", "2a", 0.6291, 0, 0.9611], ["Se", "2a", 0.869, 0, 0.548]], "relaxed_in": "r²SCAN", "starting_structure": "a calculated one from the Open Quantum Materials Database"}, "ground_state": {"method": "r²SCAN", "program": "dft", "energy_above_hull_meV_per_atom": 85, "magnetic_order": "antiferromagnetic"}, "notes_on_the_results": {"notes": ["The plasma frequency is 2.46 eV at 5° from c, 2.29 along b and 1.61 at 5° from the normal to the bc plane, with a root mean square of 2.16. On their own k-mesh, these sums have 0.31 states per eV and atom at the Fermi level.", "The resistivity times λ is 30.5 × 10⁻¹⁶ Ω m² at 2° from c, 35.4 along b and 59.0 at 2° from the normal to the bc plane, with a harmonic mean of 38.5."]}, "run_times": {"this_property": ["r²SCAN single point with band energies, 5 runs (14 atoms, 324 k-points, spin-polarised): from 51 s (bands at 77 k-points) to 2.5 min (bands at 522 k-points) on 16 vCPUs (AMD EPYC), summing to 8.5 min.", "BoltzTraP2, band interpolation and Boltzmann transport, 3 runs (14 atoms, 10 bands): from 3 s (77 irreducible k-points) to 3 s (522 irreducible k-points) on 4 vCPUs (AMD EPYC), summing to 9 s.", "Together these used 2.3 vCPU-hours."]}}